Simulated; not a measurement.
{"material": "Au(111) on Sc-ended ScB₂(11−21) (aluminium diboride structure)", "family": "metal films on borides", "design": {"metal": "Au(111)", "substrate": "ScB2(11-21):Sc"}, "interface": "Au(111) on Sc-ended ScB₂(11−21) (aluminium diboride structure)", "metal_structure": "fcc", "model": "A clean film on a clean face, at 0 K. It is strained to a common cell with at least six of its atoms to a layer, and never to a smaller one or a multiple of that, even where the two lattices match, so it usually meets the face at many different sites. The work of adhesion is the work to part them, or twice the metal's surface energy if that is less. The contact angle follows from it by the Young–Dupré equation.", "method": "r²SCAN+rVV10 with PAW at 450 eV, in the DFT code. The learned potential PET-MAD searched for the face's reconstruction and the film's placing, and DFT relaxed the lowest that it found, with the ceramic's lower half held and the film's outer layers rigid. There is no dipole correction. Each material's crystal and surface energy, and an insulator's band edges, were calculated once beforehand, and aren't among this design's timed runs.", "check_against_measurements": {"summary": "The work of adhesion was compared with published wetting, mostly read at second hand (Samsonov 1973, Passerone 2006 and 2007, and others). Nearly all is of liquid drops, whose works were divided by 0.78, the median ratio of the liquids' measured tensions to the calculated surface energies. On 18 pairs, changes were 1.21 J/m² off, against 1.36 for predicting none. All 18 were calculated to wet fully, though 13 were measured at over 90°, perhaps on oxidised faces. Each value is then twice the metal's surface energy, whatever the substrate. With one disputed pair, Cu on TiB₂, the method is no better than predicting no change. The height is unchecked. Those pairs are all on TiB₂, ZrB₂ and HfB₂, so the other borides are unchecked, as are films of Sb, Bi and compounds.", "properties": {"work of adhesion": {"bar": "missed, with an error in a change of 1.21 J/m² where at most 0.45 was allowed, and 55% of signs right where 80% were needed", "least_change_taken_as_resolved": "1.3 J/m²"}}}, "warnings": ["This face's ending names its highest atoms, or an ionic crystal's highest cation, which needn't make up its whole outer plane."], "caution": "Some of these results are doubtful; see the notes after them.", "work_of_adhesion_J_per_m2": 2.45, "work_to_part_J_per_m2": 2.75, "work_to_part_before_sides_relax_J_per_m2": 3.54, "work_to_part_by_PET_MAD_J_per_m2": 2.11, "given_back_as_sides_relax_J_per_m2": {"film": 0.72, "ceramic": 0.07}, "contact_angle_degrees": 0, "metal_surface_energy_J_per_m2": 1.22, "ceramic_surface_energy_mean_of_both_faces_J_per_m2": 3.21, "first_layer_above_highest_ceramic_atom_angstrom": 1.65, "first_layer_to_nearest_ceramic_atom": {"Au–B": {"least_angstrom": 2.23, "mean_angstrom": 2.91, "film_atoms": 11, "film_atoms_near_the_least": 6, "near_means_within_angstrom": 0.35}, "Au–Sc": {"least_angstrom": 2.63, "mean_angstrom": 2.74, "film_atoms": 11, "film_atoms_near_the_least": 11, "near_means_within_angstrom": 0.35}}, "in_the_top_angstrom_of_a_cell_of_the_bare_face": "1 Sc and 2 B", "area_angstrom2": 83.8, "film_principal_strains": [0.0557, -0.0089], "angle_as_laid_between_film_shortest_in_plane_bond_and_face_shortest_repeat_degrees": 8.0, "k_mesh": [3, 3, 1], "crystals": ["ScB₂ is indexed in P6/mmm, with a = 3.139 Å, c = 3.518 Å, as DFT relaxed it. It started from the Crystallography Open Database's entry 1510831, which PET-MAD relaxed first."], "structure_relaxed_by_PET_MAD": {"cell_angstrom": [[6.294, 4.443, 0.0], [-6.271, 8.885, 0.0], [0.0, 0.0, 27.734]], "elements": ["B", "B", "B", "B", "B", "B", "B", "B", "Sc", "Sc", "Sc", "Sc", "B", "B", "B", "B", "B", "B", "B", "B", "Sc", "Sc", "Sc", "Sc", "B", "B", "B", "B", "B", "B", "B", "B", "Sc", "Sc", "Sc", "Sc", "B", "B", "B", "B", "B", "B", "B", "B", "Sc", "Sc", "Sc", "Sc", "B", "B", "B", "B", "B", "B", "B", "B", "Sc", "Sc", "Sc", "Sc", "B", "B", "B", "B", "B", "B", "B", "B", "Sc", "Sc", "Sc", "Sc", "Au", "Au", "Au", "Au", "Au", "Au", "Au", "Au", "Au", "Au", "Au", "Au", "Au", "Au", "Au", "Au", "Au", "Au", "Au", "Au", "Au", "Au", "Au", "Au", "Au", "Au", "Au", "Au", "Au", "Au", "Au", "Au", "Au", "Au", "Au", "Au", "Au", "Au", "Au", "Au", "Au", "Au", "Au", "Au"], "positions_angstrom": [[0.465, 4.597, 5.5], [2.044, 9.039, 5.5], [-2.671, 9.039, 5.5], [5.18, 4.597, 5.5], [-1.785, 7.785, 5.5], [-0.206, 12.228, 5.5], [1.35, 3.343, 5.5], [2.93, 7.785, 5.5], [-2.002, 5.244, 5.827], [-0.422, 9.686, 5.827], [1.134, 0.801, 5.827], [2.713, 5.244, 5.827], [-0.781, 7.199, 6.68], [0.798, 11.642, 6.68], [2.354, 2.756, 6.68], [3.934, 7.199, 6.68], [0.249, 5.739, 6.68], [1.829, 10.182, 6.68], [-2.886, 10.182, 6.68], [4.964, 5.739, 6.68], [1.542, 7.745, 7.423], [-3.173, 7.745, 7.423], [4.678, 3.302, 7.423], [-0.037, 3.302, 7.423], [1.327, 5.36, 8.109], [-3.388, 5.36, 8.109], [-1.809, 9.803, 8.109], [-0.253, 0.918, 8.109], [-0.777, 8.341, 8.108], [-5.492, 8.341, 8.108], [2.359, 3.898, 8.108], [-2.356, 3.898, 8.108], [-1.045, 5.918, 8.812], [0.534, 10.36, 8.812], [2.09, 1.475, 8.812], [3.67, 5.918, 8.812], [0.268, 7.941, 9.57], [-4.447, 7.94, 9.549], [3.393, 3.502, 9.525], [-1.323, 3.508, 9.558], [1.3, 6.479, 9.571], [-3.411, 6.467, 9.565], [-1.832, 10.908, 9.528], [-0.286, 2.037, 9.533], [2.627, 8.507, 10.276], [-2.083, 8.506, 10.247], [-0.508, 12.956, 10.192], [1.042, 4.087, 10.218], [-2.386, 6.091, 11.045], [-0.787, 10.508, 10.969], [0.753, 1.634, 10.949], [2.323, 6.086, 11.03], [-1.334, 4.607, 11.033], [0.259, 9.034, 11.027], [-4.482, 9.052, 10.967], [3.357, 4.611, 10.97], [-0.037, 6.628, 11.796], [1.559, 11.091, 11.774], [3.118, 2.208, 11.674], [4.694, 6.638, 11.746], [1.328, 8.624, 12.397], [-3.419, 8.686, 12.287], [4.489, 4.202, 12.186], [-0.22, 4.144, 12.344], [2.316, 7.215, 12.396], [-2.439, 7.292, 12.353], [-0.795, 11.716, 12.173], [0.742, 2.79, 12.185], [-2.603, 4.772, 13.198], [-1.093, 9.276, 13.126], [0.418, 0.374, 13.053], [2.11, 4.696, 13.142], [1.179, 12.392, 15.391], [5.066, 14.139, 15.754], [3.972, 11.532, 14.627], [-0.227, 15.093, 15.373], [-1.592, 12.068, 14.226], [2.627, 14.588, 14.307], [-0.25, 17.81, 14.647], [-2.8, 15.609, 14.449], [2.485, 17.161, 15.679], [-4.93, 18.744, 14.444], [0.594, 20.476, 14.65], [2.822, 13.31, 17.451], [0.762, 10.563, 17.534], [5.662, 12.281, 17.55], [1.268, 15.802, 17.653], [-0.189, 13.368, 17.585], [4.145, 15.894, 17.558], [0.841, 18.824, 17.21], [-1.296, 17.114, 17.263], [3.668, 19.121, 17.212], [-2.739, 19.473, 17.214], [-4.136, 17.009, 17.111], [4.105, 13.751, 19.866], [2.386, 11.328, 19.866], [0.667, 8.905, 19.866], [2.967, 16.578, 19.866], [1.248, 14.155, 19.866], [-0.471, 11.732, 19.866], [1.829, 19.405, 19.866], [0.11, 16.982, 19.866], [-1.609, 14.559, 19.866], [-1.028, 19.809, 19.866], [-2.747, 17.386, 19.866], [1.054, 12.405, 22.234], [5.63, 14.424, 22.234], [3.911, 12.001, 22.234], [-0.084, 15.232, 22.234], [-1.802, 12.809, 22.234], [2.773, 14.828, 22.234], [-1.222, 18.059, 22.234], [-2.94, 15.636, 22.234], [1.635, 17.655, 22.234], [-4.078, 18.463, 22.234], [0.497, 20.482, 22.234]]}, "structure_relaxed_by_DFT": {"cell_angstrom": [[6.294, 4.443, 0.0], [-6.271, 8.885, 0.0], [0.0, 0.0, 27.734]], "elements": ["B", "B", "B", "B", "B", "B", "B", "B", "Sc", "Sc", "Sc", "Sc", "B", "B", "B", "B", "B", "B", "B", "B", "Sc", "Sc", "Sc", "Sc", "B", "B", "B", "B", "B", "B", "B", "B", "Sc", "Sc", "Sc", "Sc", "B", "B", "B", "B", "B", "B", "B", "B", "Sc", "Sc", "Sc", "Sc", "B", "B", "B", "B", "B", "B", "B", "B", "Sc", "Sc", "Sc", "Sc", "B", "B", "B", "B", "B", "B", "B", "B", "Sc", "Sc", "Sc", "Sc", "Au", "Au", "Au", "Au", "Au", "Au", "Au", "Au", "Au", "Au", "Au", "Au", "Au", "Au", "Au", "Au", "Au", "Au", "Au", "Au", "Au", "Au", "Au", "Au", "Au", "Au", "Au", "Au", "Au", "Au", "Au", "Au", "Au", "Au", "Au", "Au", "Au", "Au", "Au", "Au", "Au", "Au", "Au", "Au"], "positions_angstrom": [[0.465, 4.597, 5.5], [2.044, 9.039, 5.5], [-2.671, 9.039, 5.5], [5.18, 4.597, 5.5], [-1.785, 7.785, 5.5], [-0.206, 12.228, 5.5], [1.35, 3.343, 5.5], [2.93, 7.785, 5.5], [-2.002, 5.244, 5.827], [-0.422, 9.686, 5.827], [1.134, 0.801, 5.827], [2.713, 5.244, 5.827], [-0.781, 7.199, 6.68], [0.798, 11.642, 6.68], [2.354, 2.756, 6.68], [3.934, 7.199, 6.68], [0.249, 5.739, 6.68], [1.829, 10.182, 6.68], [-2.886, 10.182, 6.68], [4.964, 5.739, 6.68], [1.542, 7.745, 7.423], [-3.173, 7.745, 7.423], [4.678, 3.302, 7.423], [-0.037, 3.302, 7.423], [1.327, 5.36, 8.109], [-3.388, 5.36, 8.109], [-1.809, 9.803, 8.109], [-0.253, 0.918, 8.109], [-0.777, 8.341, 8.108], [-5.492, 8.341, 8.108], [2.359, 3.898, 8.108], [-2.356, 3.898, 8.108], [-1.045, 5.918, 8.812], [0.534, 10.36, 8.812], [2.09, 1.475, 8.812], [3.67, 5.918, 8.812], [0.262, 7.941, 9.556], [-4.454, 7.94, 9.538], [3.391, 3.506, 9.514], [-1.325, 3.508, 9.544], [1.296, 6.473, 9.556], [-3.414, 6.466, 9.549], [-1.832, 10.907, 9.514], [-0.288, 2.032, 9.526], [2.626, 8.508, 10.269], [-2.085, 8.506, 10.241], [-0.501, 12.961, 10.196], [1.044, 4.085, 10.224], [-2.385, 6.095, 11.034], [-0.78, 10.509, 10.968], [0.758, 1.643, 10.942], [2.336, 6.097, 11.014], [-1.335, 4.613, 11.03], [0.266, 9.042, 11.014], [-4.476, 9.062, 10.959], [3.365, 4.624, 10.967], [-0.027, 6.636, 11.783], [1.569, 11.1, 11.779], [3.128, 2.221, 11.658], [4.706, 6.646, 11.756], [1.341, 8.651, 12.373], [-3.396, 8.723, 12.269], [4.506, 4.212, 12.181], [-0.209, 4.17, 12.314], [2.343, 7.233, 12.369], [-2.422, 7.305, 12.314], [-0.792, 11.728, 12.163], [0.777, 2.802, 12.196], [-2.584, 4.792, 13.179], [-1.085, 9.294, 13.092], [0.447, 0.378, 13.049], [2.133, 4.73, 13.105], [1.284, 12.341, 15.284], [5.047, 14.11, 15.689], [3.938, 11.574, 14.558], [-0.324, 15.07, 15.272], [-1.503, 12.087, 14.248], [2.617, 14.688, 14.287], [-0.227, 17.761, 14.592], [-2.907, 15.659, 14.462], [2.542, 17.256, 15.606], [-4.936, 18.645, 14.456], [0.496, 20.43, 14.652], [2.85, 13.364, 17.309], [0.771, 10.521, 17.396], [5.727, 12.253, 17.418], [1.286, 15.77, 17.46], [-0.132, 13.35, 17.422], [4.187, 15.959, 17.382], [0.906, 18.816, 17.14], [-1.265, 17.18, 17.16], [3.711, 19.188, 17.16], [-2.733, 19.523, 17.122], [-4.081, 17.053, 16.905], [4.152, 13.709, 19.677], [2.433, 11.286, 19.677], [0.714, 8.863, 19.677], [3.014, 16.536, 19.677], [1.295, 14.113, 19.677], [-0.424, 11.69, 19.677], [1.876, 19.363, 19.677], [0.157, 16.94, 19.677], [-1.562, 14.517, 19.677], [-0.981, 19.767, 19.677], [-2.7, 17.344, 19.677], [1.102, 12.363, 22.044], [5.677, 14.382, 22.044], [3.958, 11.959, 22.044], [-0.037, 15.19, 22.044], [-1.755, 12.767, 22.044], [2.82, 14.786, 22.044], [-1.175, 18.017, 22.044], [-2.893, 15.594, 22.044], [1.682, 17.613, 22.044], [-4.032, 18.421, 22.044], [0.544, 20.44, 22.044]]}, "work_of_adhesion_is_capped": "The calculated work to part is larger than the metal's own work of cohesion, so the work of adhesion is the latter. The work to part is the interface's, and a margin of under about 0.1 J/m² doesn't settle which would break first.", "notes_on_the_results": {"warnings": ["The first layer's atoms have moved sideways against one another by 0.6 Å in rms, so that layer has turned or rearranged under the rest of the film, and the results are for that structure. In PET-MAD this placing takes 2.11 J/m² to part, against a median of 2.21 for all 16."]}, "run_times": ["search of a film's placings with PET-MAD (116 atoms): 198 s on 16 vCPUs (AMD EPYC).", "r²SCAN+rVV10 relaxation of a slab, 5 runs (44 to 116 atoms): 62 to 925 s each on 16 vCPUs (AMD EPYC, Intel Xeon)."]}